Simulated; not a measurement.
{"formula": "Fr2MnCl6", "space_group": "Fm-3m", "property": "refractive index and optical absorption", "method": {"name": "r²SCAN+U+rVV10 by independent particles, moved to HSE06's gap, without excitons, local fields, phonons or spin–orbit coupling", "program": "dft", "known_error": "We have no test on magnets, and in our tests on 54 other crystals with direct gaps over 1.2 eV, it missed the refractive index measured below the gap by 3% on average."}, "notes": ["In a magnet one shift for all transitions is crude, and those within an ion's own shell, which colour many such crystals, are missing. Its magnetic order, with its orbitals, has less symmetry than the given structure, and so adds to any difference between polarisations. Domains, or warmth, would average that part out.", "The onsets share the error of HSE06's gap. In our tests on 44 magnetic insulators of 3d metals, HSE06 missed the measured gap, mostly an edge of absorption, by 0.7 eV on average, and was usually too wide.", "The remaining notes are on the crystal's structure and ground state.", "Nearly all the compounds of Fr from which the hull is built are copies of like elements' compounds, so a missing competing phase is likelier than usual.", "In our tests on five chlorides and bromides, the gap in r²SCAN with a U was up to 1.5 eV too narrow.", "r²SCAN+U+rVV10 can choose the wrong magnetic order, or give one to a crystal that really has none."], "caution": "Some of these results are doubtful; see the notes after them.", "structure": {"cell": {"a": 10.272}, "sites": [["Fr", "8c", 0.25, 0.25, 0.25], ["Mn", "4a", 0, 0, 0], ["Cl", "24e", 0.224, 0, 0]], "relaxed_in": "r²SCAN+U+rVV10 (U = 1.7 eV on Mn)", "starting_structure": "a guess, made by putting other elements into another crystal's structure, with its cell estimated from like compounds, by learned potentials and a fit to DFT's volumes"}, "values": {"refractive_index_at_long_wavelengths": 1.93, "electronic_permittivity": 3.71, "refractive_index_at_589_nm": 2.09, "abbe_number": null, "onset_of_direct_absorption_at_1_per_μm_eV": 2.5, "onset_above_band_gap_eV": 0.25, "onset_of_direct_absorption_at_10_per_μm_eV": 2.66, "direct_absorption_at_589_nm_per_μm": 0, "efficiency_of_an_ideal_solar_cell_0.5_μm_thick_by_direct_absorption_percent": 11.2}, "ground_state": {"method": "r²SCAN+U+rVV10", "program": "dft", "energy_above_hull_meV_per_atom": 0, "magnetic_order": "antiferromagnetic"}, "notes_on_the_results": {"notes": ["Every transition is moved up by 0.95 eV, which makes the least direct gap 2.28 eV, as in HSE06. The band gap in HSE06 is 2.25 eV, and without phonons nothing is absorbed between the two.", "The transition across r²SCAN+U+rVV10's least direct gap is forbidden or nearly so: its Kane energy 2|p|²/m is under 0.01 eV. The first transition at that point whose mean Kane energy is 1 eV or more lies 2.29 eV higher.", "The polarisations' onsets lie close together: their spread, from where one reaches 1 per μm to where all do, is 0.04 eV.", "Up to 9 eV, the mean ε₂, smoothed by 0.1 eV, has peaks of 3.6 at 2.9 eV, 8.3 at 4.8 eV and 2.7 at 6.9 eV.", "The mean index rises by 0.3730 from 656 to 486 nm, for an Abbe number of 2.9, which doesn't count, since the crystal absorbs at or near those wavelengths.", "Sunlight (AM1.5G) offers 9.7 mA/cm² above the band gap of 2.25 eV, of which a film 500 nm thick on a mirror, with no reflection at its front, absorbs 6.3. With only the radiative loss of a perfect absorber with that gap, a film's efficiency would be 11.2%.", "The order of its spins splits polarisations that the given structure makes alike, so the spread of the onsets is unsure, and the birefringence may owe something to that order.", "The remaining notes are on the crystal's structure and ground state.", "The spins lie 7.3 Å or more apart and hardly couple, so they would be paramagnetic at all but the lowest temperatures."]}, "run_times": {"this_property": ["HSE06 single point with band energies (18 atoms, 8 k-points, bands at 4 k-points, spin-polarised): 18 s on 32 vCPUs (Intel Xeon).", "r²SCAN+U+rVV10 single point with independent-particle optics, 2 runs (18 atoms, 108 k-points, spin-polarised): 44 s (1 k-point for the optics, 39 empty bands) and 18 min (105 empty bands, k·p interpolation between the k-points) on 16 vCPUs (Intel Xeon).", "Together these used 5.0 vCPU-hours."]}}